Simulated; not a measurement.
{"formula": "KSn2(AsO4)3", "space_group": "R-3c", "property": "electronic permittivity and Born charges", "method": {"name": "HSE06 perturbation theory, with the ions held, on the structure from r²SCAN", "program": "dft", "known_error": "In our tests of HSE06 on 19 crystals without moments, the electronic permittivity was typically 2% from the measured one, and at worst 35% too low."}, "notes": ["The indices and the reflectance, at normal incidence, hold well below the gap and above the vibrations, and the polarisability is by Clausius and Mossotti's relation. A single permittivity is a mean over directions, and the single index and the reflectance follow from the mean electronic permittivity. The principal indices are listed lowest first, and the birefringence is their spread.", "Tensors have x along a and y in the plane of a and b, and a Born tensor is that of the atom at its site's listed position, with a row for each direction of the field. An element's sites are numbered in the structure's order.", "The values leave out spin–orbit coupling.", "The remaining notes are on the crystal's structure and ground state.", "The gap in r²SCAN is typically 20 to 30% too narrow, by our tests."], "caution": "Some of these results are doubtful; see the notes after them.", "values": {"electronic_permittivity": 2.8, "refractive_index": 1.67, "principal_refractive_indices": [1.67, 1.67, 1.682], "birefringence": 0.012, "reflectance_below_the_gap": 0.064, "electronic_polarisability_Å3_per_formula_unit": 24.7, "electronic_permittivity_tensor": [[2.79, 0, 0], [0, 2.79, 0], [0, 0, 2.83]], "born_charges_e": [{"site": "K", "mean": 1.24, "tensor": [[1.16, -0.02, 0], [0.02, 1.16, 0], [0, 0, 1.42]]}, {"site": "Sn", "mean": 4.65, "tensor": [[4.58, -0.31, 0], [0.31, 4.58, 0], [0, 0, 4.81]]}, {"site": "As", "mean": 3.69, "tensor": [[3.93, 0, 0], [0, 3.61, -0.28], [0, -0.55, 3.52]]}, {"site": "O1", "mean": -1.86, "tensor": [[-1.3, 0.64, 0.27], [0.69, -2.71, -0.66], [0.37, -0.78, -1.57]]}, {"site": "O2", "mean": -1.74, "tensor": [[-1.42, 0.44, 0.52], [0.46, -1.77, -0.78], [0.48, -0.67, -2.02]]}]}, "structure": {"cell": {"a": 8.87, "c": 24.298}, "sites": [["K", "6b", 0, 0, 0], ["Sn", "12c", 0, 0, 0.1491], ["As", "18e", 0.2828, 0, 0.25], ["O", "36f", 0.0323, 0.1895, 0.905], ["O", "36f", 0.0637, 0.2157, 0.1945]], "relaxed_in": "r²SCAN", "starting_structure": "a calculated one from the Materials Cloud three-dimensional crystals database, as copied in the data set Massive Atomic Diversity"}, "ground_state": {"method": "r²SCAN", "program": "dft", "energy_above_hull_meV_per_atom": 13, "magnetic_order": "none"}, "notes_on_the_results": {"notes": ["The structure's stability wasn't tested in HSE06. In r²SCAN a vibration at Γ is imaginary, at 87i cm⁻¹.", "The remaining notes are on the crystal's structure and ground state.", "The crystal lies 13 meV per atom above another structure of this formula, one built by analogy with a form of KSn₂P₃O₁₂, in space group R-3."]}, "run_times": {"this_property": ["HSE06 single point (36 atoms, 2×2×2 k-mesh): 23 s on 16 vCPUs (Intel Xeon).", "HSE06 DFPT permittivity and Born charges with their ground state (36 atoms, 2×2×2 k-mesh, further k-points of its own for the field's response): 65 s on 32 vCPUs (Intel Xeon).", "Together these used 41 vCPU-minutes."]}}